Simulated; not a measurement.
{"series": "A free film of a compound in the phase non-polar orthorhombic (Pbcn) with (010) faces, 8 layers of cations thick, at its crystal's own lattice, bare", "what_changes": "the compound", "about": "These values are gathered from the members' own records, and the series may have further members that aren't given here. A pair of members is compared in the methods that have both. The methods disagree on it if two put it in opposite orders, each by more than any stated margin, and it's otherwise too close to tell if one is within that margin. Signs are counted likewise. A percentage is null where the mean size is within the margin. Agreement between methods doesn't show that they're right.", "quantities": [{"quantity": "the mean surface energy of its two faces, in J/m²", "methods_and_checks": ["Single points, in VASP unless another code is named, on r²SCAN+rVV10 structures that the learned potential PET-MAD searched, at 0 K with static nuclei. One-shot HSE06 is HSE06's energy and levels on r²SCAN+rVV10's orbitals, without self-consistency. r²SCAN+rVV10's bare surface energies, as means over Wulff shapes, against 17 measured on oxides, nearly all by calorimetry on powders: 28% off on average (our mark is 25%), and 7 are too large in size; the changes between them are 79% off (mark 50%), and 37 of 49 go the right way. This missed our marks. The measurements disagree too: monoclinic ZrO2 has 3.45 J/m² by its heat of solution (Radha et al., 2009), and 1.93 by that of adsorbing water (Drazin and Castro, 2015). r²SCAN+rVV10's shifts of the outer atoms, against 18 from diffraction on TiO2, Al2O3, MgO and ZnO: 64% off on average (our mark is 40%), and 12 are too large in size; 16 of 18 have the right sign. This missed our marks. A search with twice the effort, from another seed, found a lower form, by over 0.02 J/m², in 0 of 40 bare films that keep their phase. The largest gain was 0.00 J/m², or 0% of their mean surface energy. The records give the forms so found, but a film with no such start may have missed as much."], "members": [{"member": "HfO2", "r²SCAN+rVV10": 1.743, "r²SCAN": 1.531, "PBEsol": 1.419, "LDA": 1.624, "one-shot HSE06": 1.414, "HSE06": 1.411}, {"member": "Hf0.5Zr0.5O2", "r²SCAN+rVV10": 1.628, "r²SCAN": 1.424, "PBEsol": 1.325, "LDA": 1.528, "one-shot HSE06": 1.327, "HSE06": 1.324}], "agreement": {"margin": 0.02, "all methods": {"on_each_member's_sign": {"agree": 2, "disagree": 0}, "on_each_pair's_order": {"agree": 1, "disagree": 0}}, "r²SCAN against r²SCAN+rVV10": {"on_each_member's_sign": {"agree": 2, "disagree": 0}, "on_each_pair's_order": {"agree": 1, "disagree": 0}, "mean_difference": -0.208, "mean_absolute_difference_as_percent_of_the_mean_size": 12.3, "mean_absolute_difference_in_changes_between_members_as_percent_of_their_mean_size": 7.0}, "PBEsol against r²SCAN+rVV10": {"on_each_member's_sign": {"agree": 2, "disagree": 0}, "on_each_pair's_order": {"agree": 1, "disagree": 0}, "mean_difference": -0.314, "mean_absolute_difference_as_percent_of_the_mean_size": 18.6, "mean_absolute_difference_in_changes_between_members_as_percent_of_their_mean_size": 18.3}, "LDA against r²SCAN+rVV10": {"on_each_member's_sign": {"agree": 2, "disagree": 0}, "on_each_pair's_order": {"agree": 1, "disagree": 0}, "mean_difference": -0.109, "mean_absolute_difference_as_percent_of_the_mean_size": 6.5, "mean_absolute_difference_in_changes_between_members_as_percent_of_their_mean_size": 16.5}, "one-shot HSE06 against r²SCAN+rVV10": {"on_each_member's_sign": {"agree": 2, "disagree": 0}, "on_each_pair's_order": {"agree": 1, "disagree": 0}, "mean_difference": -0.315, "mean_absolute_difference_as_percent_of_the_mean_size": 18.7, "mean_absolute_difference_in_changes_between_members_as_percent_of_their_mean_size": 24.3}, "HSE06 against r²SCAN+rVV10": {"on_each_member's_sign": {"agree": 2, "disagree": 0}, "on_each_pair's_order": {"agree": 1, "disagree": 0}, "mean_difference": -0.318, "mean_absolute_difference_as_percent_of_the_mean_size": 18.9, "mean_absolute_difference_in_changes_between_members_as_percent_of_their_mean_size": 24.3}}}, {"quantity": "the film's energy over the compound's usual crystal, in meV per cation", "methods_and_checks": ["Single points, in VASP unless another code is named, on r²SCAN+rVV10 structures that the learned potential PET-MAD searched, at 0 K with static nuclei. One-shot HSE06 is HSE06's energy and levels on r²SCAN+rVV10's orbitals, without self-consistency. r²SCAN+rVV10's bare surface energies, as means over Wulff shapes, against 17 measured on oxides, nearly all by calorimetry on powders: 28% off on average (our mark is 25%), and 7 are too large in size; the changes between them are 79% off (mark 50%), and 37 of 49 go the right way. This missed our marks. The measurements disagree too: monoclinic ZrO2 has 3.45 J/m² by its heat of solution (Radha et al., 2009), and 1.93 by that of adsorbing water (Drazin and Castro, 2015). r²SCAN+rVV10's shifts of the outer atoms, against 18 from diffraction on TiO2, Al2O3, MgO and ZnO: 64% off on average (our mark is 40%), and 12 are too large in size; 16 of 18 have the right sign. This missed our marks. A search with twice the effort, from another seed, found a lower form, by over 0.02 J/m², in 0 of 40 bare films that keep their phase. The largest gain was 0.00 J/m², or 0% of their mean surface energy. The records give the forms so found, but a film with no such start may have missed as much."], "members": [{"member": "HfO2", "r²SCAN+rVV10": 467.2, "r²SCAN": 397.4, "PBEsol": 415.5, "LDA": 507.8, "one-shot HSE06": 346.7, "HSE06": 346.2}, {"member": "Hf0.5Zr0.5O2", "r²SCAN+rVV10": 459.4, "r²SCAN": 393.8, "PBEsol": 412.6, "LDA": 501.8, "one-shot HSE06": 349.1, "HSE06": 350.4}], "agreement": {"margin": 3.0, "all methods": {"on_each_member's_sign": {"agree": 2, "disagree": 0}, "on_each_pair's_order": {"agree": 0, "disagree": 1}}, "r²SCAN against r²SCAN+rVV10": {"on_each_member's_sign": {"agree": 2, "disagree": 0}, "on_each_pair's_order": {"agree": 1, "disagree": 0}, "mean_difference": -67.7, "mean_absolute_difference_as_percent_of_the_mean_size": 14.6, "mean_absolute_difference_in_changes_between_members_as_percent_of_their_mean_size": 53.8}, "PBEsol against r²SCAN+rVV10": {"on_each_member's_sign": {"agree": 2, "disagree": 0}, "on_each_pair's_order": {"agree": 0, "disagree": 0, "too_close_to_tell": 1}, "mean_difference": -49.2, "mean_absolute_difference_as_percent_of_the_mean_size": 10.6, "mean_absolute_difference_in_changes_between_members_as_percent_of_their_mean_size": 62.8}, "LDA against r²SCAN+rVV10": {"on_each_member's_sign": {"agree": 2, "disagree": 0}, "on_each_pair's_order": {"agree": 1, "disagree": 0}, "mean_difference": 41.5, "mean_absolute_difference_as_percent_of_the_mean_size": 9.0, "mean_absolute_difference_in_changes_between_members_as_percent_of_their_mean_size": 23.1}, "one-shot HSE06 against r²SCAN+rVV10": {"on_each_member's_sign": {"agree": 2, "disagree": 0}, "on_each_pair's_order": {"agree": 0, "disagree": 0, "too_close_to_tell": 1}, "mean_difference": -115.0, "mean_absolute_difference_as_percent_of_the_mean_size": 24.9, "mean_absolute_difference_in_changes_between_members_as_percent_of_their_mean_size": 130.8}, "HSE06 against r²SCAN+rVV10": {"on_each_member's_sign": {"agree": 2, "disagree": 0}, "on_each_pair's_order": {"agree": 0, "disagree": 1}, "mean_difference": -115.0, "mean_absolute_difference_as_percent_of_the_mean_size": 24.8, "mean_absolute_difference_in_changes_between_members_as_percent_of_their_mean_size": 153.8}}}, {"quantity": "the film's gap, in eV", "methods_and_checks": ["Single points, in VASP unless another code is named, on r²SCAN+rVV10 structures that the learned potential PET-MAD searched, at 0 K with static nuclei. One-shot HSE06 is HSE06's energy and levels on r²SCAN+rVV10's orbitals, without self-consistency. The crystals' ionisation energies in HSE06, one-shot or self-consistent, against 9 from photoemission on oxides and GaN: 7% off on average (our mark is 10%), and 3 are too large in size; the changes between them are 71% off (mark 50%), and 24 of 27 go the right way. This missed our marks. A search with twice the effort, from another seed, found a lower form, by over 0.02 J/m², in 0 of 40 bare films that keep their phase. The largest gain was 0.00 J/m², or 0% of their mean surface energy. The records give the forms so found, but a film with no such start may have missed as much. One-shot gaps are wider than self-consistent ones by 10% in TiO2, 32% in CeO2, and within 5% of them in our other compounds that had both."], "members": [{"member": "HfO2", "r²SCAN+rVV10": 4.66, "one-shot HSE06": 5.91, "HSE06": 5.8}, {"member": "Hf0.5Zr0.5O2", "r²SCAN+rVV10": 3.7, "one-shot HSE06": 4.95, "HSE06": 4.84}], "agreement": {"margin": 0.05, "all methods": {"on_each_member's_sign": {"agree": 2, "disagree": 0}, "on_each_pair's_order": {"agree": 1, "disagree": 0}}, "one-shot HSE06 against r²SCAN+rVV10": {"on_each_member's_sign": {"agree": 2, "disagree": 0}, "on_each_pair's_order": {"agree": 1, "disagree": 0}, "mean_difference": 1.25, "mean_absolute_difference_as_percent_of_the_mean_size": 29.9, "mean_absolute_difference_in_changes_between_members_as_percent_of_their_mean_size": 0.0}, "HSE06 against r²SCAN+rVV10": {"on_each_member's_sign": {"agree": 2, "disagree": 0}, "on_each_pair's_order": {"agree": 1, "disagree": 0}, "mean_difference": 1.14, "mean_absolute_difference_as_percent_of_the_mean_size": 27.3, "mean_absolute_difference_in_changes_between_members_as_percent_of_their_mean_size": 0.0}}}, {"quantity": "the crystal's ionisation energy through the film's faces, as their mean, in eV", "methods_and_checks": ["Single points, in VASP unless another code is named, on r²SCAN+rVV10 structures that the learned potential PET-MAD searched, at 0 K with static nuclei. One-shot HSE06 is HSE06's energy and levels on r²SCAN+rVV10's orbitals, without self-consistency. The crystals' ionisation energies in HSE06, one-shot or self-consistent, against 9 from photoemission on oxides and GaN: 7% off on average (our mark is 10%), and 3 are too large in size; the changes between them are 71% off (mark 50%), and 24 of 27 go the right way. This missed our marks. A search with twice the effort, from another seed, found a lower form, by over 0.02 J/m², in 0 of 40 bare films that keep their phase. The largest gain was 0.00 J/m², or 0% of their mean surface energy. The records give the forms so found, but a film with no such start may have missed as much. One-shot gaps are wider than self-consistent ones by 10% in TiO2, 32% in CeO2, and within 5% of them in our other compounds that had both."], "members": [{"member": "HfO2", "r²SCAN+rVV10": 7.82, "one-shot HSE06": 8.56, "HSE06": 8.53}, {"member": "Hf0.5Zr0.5O2", "r²SCAN+rVV10": 7.85, "one-shot HSE06": 8.61, "HSE06": 8.59}], "agreement": {"margin": 0.05, "all methods": {"on_each_member's_sign": {"agree": 2, "disagree": 0}, "on_each_pair's_order": {"agree": 0, "disagree": 0, "too_close_to_tell": 1}}, "one-shot HSE06 against r²SCAN+rVV10": {"on_each_member's_sign": {"agree": 2, "disagree": 0}, "on_each_pair's_order": {"agree": 0, "disagree": 0, "too_close_to_tell": 1}, "mean_difference": 0.75, "mean_absolute_difference_as_percent_of_the_mean_size": 9.6, "mean_absolute_difference_in_changes_between_members_as_percent_of_their_mean_size": null}, "HSE06 against r²SCAN+rVV10": {"on_each_member's_sign": {"agree": 2, "disagree": 0}, "on_each_pair's_order": {"agree": 0, "disagree": 0, "too_close_to_tell": 1}, "mean_difference": 0.725, "mean_absolute_difference_as_percent_of_the_mean_size": 9.3, "mean_absolute_difference_in_changes_between_members_as_percent_of_their_mean_size": null}}}, {"quantity": "the mean surface stress, in N/m", "methods_and_checks": ["Single points, in VASP unless another code is named, on r²SCAN+rVV10 structures that the learned potential PET-MAD searched, at 0 K with static nuclei. One-shot HSE06 is HSE06's energy and levels on r²SCAN+rVV10's orbitals, without self-consistency. It hasn't been checked against measurements. A search with twice the effort, from another seed, found a lower form, by over 0.02 J/m², in 0 of 40 bare films that keep their phase. The largest gain was 0.00 J/m², or 0% of their mean surface energy. The records give the forms so found, but a film with no such start may have missed as much."], "members": [{"member": "HfO2", "r²SCAN+rVV10": 2.25}, {"member": "Hf0.5Zr0.5O2", "r²SCAN+rVV10": 2.15}]}]}